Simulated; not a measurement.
{"formula": "MgWO4", "space_group": "P2/c", "property": "point defect", "of": {"defect": "Ce on Mg's site"}, "method": {"name": "r²SCAN supercell at one k-point, searched from several starting structures in PBEsol, corrected for its size, and set against HSE06's band edges", "program": "VASP 6.6.1, with our DFT code for the band edges and the permittivity, and pydefect 0.10.1 for the correction", "known_error": "Levels of a 4f shell weren't checked against measurement, but in r²SCAN Eu's lay 1.1 and 2.9 eV nearer the valence band, in two crystals, than an empirical model of spectra puts them; formation energies were 0.5 eV off for Schottky and Frenkel pairs, nearly all in halides, and a like calculation of neutral oxygen vacancies was 0.8 eV off."}, "notes": ["Charges from +2 to −2 were calculated, in a supercell of 96 atoms whose images lie 11.0 Å apart. There, at one mean-value k-point, away from Γ, VASP relaxed 19 defect structures with PBEsol, and then, with r²SCAN, the best at each charge that the defect held. A relaxation stops, often at its first step in the second functional, once it is predicted to gain under 4 meV more in the first or 8 meV in the second, and that gain is counted. One that runs out of steps may have up to 50 meV left. The size correction (after Kumagai and Oba) uses a static permittivity of 10.9 to 18.2 by axis.", "Where Ce has a partly filled d or f shell, its levels are less sure, since r²SCAN misplaces such a shell. Spin–orbit coupling is left out, though it is strong in the f shell of Ce.", "Each charge's spin was chosen in PBEsol, at a k-point that splits degenerate levels, so a higher one may be the true one. Only the nearest neighbours are listed, so longer bonds may be left out. In such a compound of W, HSE06's gap may be too wide as well as too narrow, and the levels' depths err with it. The edges' error also passes into the formation energies of charged states, and of those with a shallow or localised carrier.", "The remaining notes are on the crystal's structure and ground state.", "In a wide-gap oxide of Ti, V, Nb, Ta, Mo or W, the gap in r²SCAN is typically 0 to 15% below the measured edge of absorption, by our tests."], "caution": "Some of these results are doubtful; see the notes after them.", "values": {"host_band_gap_eV": 4.85, "stable_charges": [2, 1, 0], "further_charges_may_be_stable": true, "transition_levels": [{"charges": "+2/+1", "above_valence_band_eV": 2.94, "below_conduction_band_eV": 1.9}, {"charges": "+1/0", "above_valence_band_eV": 4.27, "below_conduction_band_eV": 0.57}], "formation_energy_with_fermi_level_at_valence_band_top_eV": {"+2": -5.27, "+1": -2.33, "0": 1.94}, "formation_energy_with_fermi_level_in_mid_gap_eV": -0.43, "growth_for_these_energies": {"favours_the_defect": "most", "chemical_potentials_from_elements_at_0_K_eV": {"Ce": -4.89, "Mg": -3.03}, "in_equilibrium_with": ["elemental W", "solid Ce₂WO₆ from the Materials Project", "solid Ce₂W₂O₉ (structure by analogy)"]}, "unpaired_electrons": {"+2": 0, "+1": 1, "0": 2}, "capture_of_a_carrier": {"charge_before": 1, "captures": "hole", "zero_phonon_line_eV": 2.95, "relaxation_energy_eV": 0.73, "mean_phonon_energy_meV": 84, "huang_rhys_factor": 8.7, "classical_barrier_to_nonradiative_capture_eV": 1.68, "emission_peak_if_radiative_eV": 2.21, "emission_width_at_300_K_eV": 0.61}}, "structure": {"cell": {"a": 4.685, "b": 5.687, "c": 4.923, "beta": 90.5}, "sites": [["Mg", "2e", 0, 0.1713, 0.25], ["W", "2f", 0.5, 0.6827, 0.25], ["O", "4g", 0.243, 0.1229, 0.5995], ["O", "4g", 0.284, 0.3926, 0.0633]], "relaxed_in": "r²SCAN", "starting_structure": "a measured one from the Crystallography Open Database"}, "ground_state": {"method": "r²SCAN", "program": "our DFT code", "energy_above_hull_meV_per_atom": 0, "magnetic_order": "none"}, "notes_on_the_results": {"notes": ["Aligned by the mean electrostatic potential, HSE06's valence-band top lies 0.75 eV below r²SCAN's, and its conduction-band bottom 0.42 eV above r²SCAN's, whose gap is 3.67 eV with the supercell's settings. These values leave out spin–orbit coupling, which narrows the ground state's gap by 0.02 eV. Unless it is said below, a deep level stays put while those edges move, so its depth changes by that edge's shift.", "It isn't clear whether one of its orbitals shifts with a band edge from r²SCAN to HSE06, which leaves its acceptor level (between 4.42 and 4.85 eV above the valence-band top) unsettled.", "At a charge of +2, it has 6 O at 2.12 to 2.33 Å, where Mg had 6 O at 2.05 to 2.16 Å. At a charge of +1, with one unpaired electron and 88% of the atoms' spin on one Ce, it has 6 O at 2.18 to 2.41 Å, where Mg had 6 O at 2.05 to 2.16 Å. At a charge of 0, with two unpaired electrons and 73% of the atoms' spin on one Ce and two W, it has 6 O at 2.18 to 2.42 Å, where Mg had 6 O at 2.05 to 2.16 Å.", "At a charge of +1 the defect can capture a hole from the valence-band top, which frees 2.95 eV. The atoms then move, by 1.3 amu^½ Å in mass-weighted distance, and give 0.73 eV to phonons, so the emission peaks at 2.21 eV. Of that relaxation, 0.35 eV is the correction for the cell's size, mostly for the ions' polarisation beyond it. The motion and its forces are only those within the cell. By the forces that set off that motion, the phonons' mean energy is 84 meV, and so the Huang–Rhys factor is 8.7. That makes the band 0.58 eV wide at half its height in the cold, and 0.61 eV at 300 K. The two states' parabolas cross 1.7 eV up, which is the classical barrier to capture without light. Any error in HSE06's gap passes into these energies. Stiff modes rule the phonons' mean energy, so the Huang–Rhys factor is a lower bound. This isn't the light of a transition within Ce's own d or f shells, which wasn't calculated. The hole is taken from its band's edge, though by this method it first traps itself in this crystal, by 0.71 eV, which would lower the zero-phonon line by as much. In our tests in GaN, this method's emission peaks were 0.15 to 0.9 eV too low.", "These numbers aren't settled, and are only for information. With the Fermi level at the valence-band top, the formation energy came out at 6.79 eV at a charge of −1.", "O₂ is taken as no richer than at 1000 K and 1 bar, and all else is at 0 K. With the Fermi level less than 2.64 eV above the valence-band top its energy is below zero, so it would form until it had pushed the Fermi level back.", "The remaining notes are on the crystal's structure and ground state.", "Only estimates put some other structures of this formula higher, so one may still be lower. They rest partly on a stored DFT result in our DFT code's r²SCAN, and partly on a structure that a learned potential relaxed, and DFT didn't."]}, "run_times": {"this_property": ["Our DFT code, r²SCAN single point (12 atoms, 72 k-points): 5 s on 4 vCPUs (AMD EPYC).", "Our DFT code, HSE06 single point with band energies (12 atoms, 48 k-points, bands at 4 k-points): 36 s on 16 vCPUs (AMD EPYC).", "Our DFT code, r²SCAN single point with band energies (12 atoms, 160 k-points, bands at 4 k-points): 8 s on 4 vCPUs (AMD EPYC).", "Our DFT code, r²SCAN DFPT Γ-point phonons, permittivity and Born charges with their ground state (12 atoms, 72 k-points, further k-points of its own for the field's response): 18 s on 16 vCPUs (AMD EPYC).", "pydefect, finite-size charge corrections, 19 runs: 2 to 4 s each on 4 vCPUs (AMD EPYC), summing to 49 s.", "Its runs, timed or not, include those on the perfect crystal, and any on an element, but not those behind its hull of competing phases."]}}